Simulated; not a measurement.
{"formula": "PbLa3VO8", "space_group": "Cmcm", "property": "dielectric response", "method": {"name": "r²SCAN perturbation theory, at 0 K", "program": "dft", "known_error": "In our tests of r²SCAN on salts of Pb or Bi, without spin–orbit coupling, the static permittivity was typically 17% from the measured one and up to 68% (12 crystals), and no electronic permittivity under 10 was compared with a measurement."}, "notes": ["The indices and the reflectance, at normal incidence, hold well below the gap and above the vibrations, and the polarisability is by Clausius and Mossotti's relation. A single permittivity is a mean over directions, and the single index and the reflectance follow from the mean electronic permittivity. The principal indices are listed lowest first, and the birefringence is their spread.", "Tensors have x along a and y in the plane of a and b, and a Born tensor is that of the atom at its site's listed position, with a row for each direction of the field. An element's sites are numbered in the structure's order.", "The listed frequencies are harmonic, at Γ and transverse, with each degenerate set given once. Stability away from Γ wasn't calculated.", "The remaining notes are on the crystal's structure and ground state.", "In our tests on thirteen oxides of pentavalent V, the gap in r²SCAN was from 13% narrower than the measured one to 30% wider, and more often wider."], "caution": "Some of these results are doubtful; see the notes after them.", "structure": {"cell": {"a": 5.879, "b": 17.956, "c": 7.913}, "sites": [["Pb", "4c", 0, 0.2103, 0.25], ["La", "4c", 0, 0.0067, 0.25], ["La", "8f", 0, 0.3954, 0.5115], ["V", "4c", 0, 0.8133, 0.25], ["O", "8e", 0.2577, 0, 0], ["O", "8f", 0, 0.2404, 0.5742], ["O", "8g", 0.234, 0.8727, 0.25], ["O", "8g", 0.2479, 0.118, 0.25]], "relaxed_in": "r²SCAN", "starting_structure": "a measured one from the Crystallography Open Database"}, "values": {"static_permittivity": 18.2, "electronic_permittivity": 4.43, "ionic_permittivity": 13.8, "refractive_index": 2.1, "principal_refractive_indices": [2.094, 2.106, 2.114], "birefringence": 0.021, "reflectance_below_the_gap": 0.127, "electronic_polarisability_Å3_per_formula_unit": 26.6, "static_permittivity_tensor": [[17.7, 0, 0], [0, 15.3, 0], [0, 0, 21.8]], "electronic_permittivity_tensor": [[4.47, 0, 0], [0, 4.38, 0], [0, 0, 4.44]], "born_charges_e": [{"site": "Pb", "mean": 2.93, "tensor": [[2.99, 0, 0], [0, 2.88, 0], [0, 0, 2.9]]}, {"site": "La1", "mean": 4.03, "tensor": [[3.8, 0, 0], [0, 4.01, 0], [0, 0, 4.28]]}, {"site": "La2", "mean": 4.24, "tensor": [[4.57, 0, 0], [0, 4.2, 0.02], [0, -0.45, 3.94]]}, {"site": "V", "mean": 3.84, "tensor": [[3.95, 0, 0], [0, 3.77, 0], [0, 0, 3.8]]}, {"site": "O1", "mean": -2.69, "tensor": [[-2.85, 0, 0], [0, -2.84, -0.19], [0, -0.39, -2.37]]}, {"site": "O2", "mean": -2.17, "tensor": [[-1.05, 0, 0], [0, -1.87, 0.83], [0, 1.17, -3.61]]}, {"site": "O3", "mean": -2.21, "tensor": [[-2.96, -0.9, 0], [-0.86, -2.31, 0], [0, 0, -1.37]]}, {"site": "O4", "mean": -2.56, "tensor": [[-3.08, 0.7, 0], [0.38, -2.51, 0], [0, 0, -2.08]]}], "infrared_active_frequencies_cm-1": [69, 77, 80, 95, 97, 115, 116, 128, 148, 163, 175, 187, 190, 249, 269, 282, 292, 306, 325, 349, 366, 378, 384, 438, 471, 511, 534, 736, 789, 793, 856], "permittivity_that_each_adds": [0.02, 0.85, 0.06, 0.45, 3.64, 0.02, 0.0, 1.31, 0.86, 0.25, 0.13, 0.07, 0.02, 0.56, 1.59, 1.68, 0.09, 0.24, 0.07, 0.46, 0.01, 0.08, 0.34, 0.47, 0.0, 0.0, 0.01, 0.18, 0.24, 0.08, 0.03], "other_optical_frequencies_cm-1": [57, 61, 84, 96, 104, 110, 112, 114, 120, 126, 129, 135, 135, 138, 173, 174, 176, 179, 196, 209, 241, 254, 269, 270, 290, 301, 316, 340, 340, 355, 356, 357, 364, 380, 392, 410, 414, 464, 498, 525, 735, 805, 820, 856], "highest_polar_longitudinal_frequency_cm-1": 874}, "ground_state": {"method": "r²SCAN", "program": "dft", "energy_above_hull_meV_per_atom": 0, "magnetic_order": "none"}, "notes_on_the_results": {"notes": ["The k-mesh may be coarse for the vibrations. It wasn't refined further, since a small error in their forces would change the static permittivity by under 4%.", "Of the 13.8 that the ions add to the mean permittivity, 3.64 comes from the vibration at 97 cm⁻¹ (kinetic energy 56% O, 25% V and 14% La), 1.68 from that at 282 cm⁻¹ (91% O) and 1.59 from that at 269 cm⁻¹ (89% O and 11% La). The lowest vibration that adds 0.1 or more is at 77 cm⁻¹ (49% O, 35% Pb and 15% V), and adds 0.85. The polar vibrations' mean frequency, weighted by what each adds and taken over inverse squares, is 132 cm⁻¹.", "The lowest optical vibration's kinetic energy is 82% Pb, and the highest one's 88% O and 12% V.", "The structure's symmetry forbids piezoelectricity."]}, "run_times": {"this_property": ["r²SCAN DFPT Γ-point phonons, permittivity and Born charges with their ground state (26 atoms, 24 k-points, further k-points of its own for the field's response): 54 s on 16 vCPUs (AMD EPYC)."]}}